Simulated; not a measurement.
{"formula": "CdInSbTe", "space_group": "R3m", "property": "electronic permittivity and Born charges", "method": {"name": "HSE06 perturbation theory, with the ions held, on the structure from r²SCAN+rVV10", "program": "dft", "known_error": "In our tests of HSE06 on 19 crystals without moments, the electronic permittivity was typically 2% from the measured one, and at worst 35% too low."}, "notes": ["The indices and the reflectance, at normal incidence, hold well below the gap and above the vibrations, and the polarisability is by Clausius and Mossotti's relation. A single permittivity is a mean over directions, and the single index and the reflectance follow from the mean electronic permittivity. The principal indices are listed lowest first, and the birefringence is their spread.", "Tensors have x along a and y in the plane of a and b, and a Born tensor is that of the atom at its site's listed position, with a row for each direction of the field.", "The structure's stability wasn't tested in HSE06.", "The remaining notes are on the crystal's structure and ground state.", "The ground state's two gaps alone don't show whether spin–orbit coupling has inverted the bands.", "Without spin–orbit coupling, a narrow gap in r²SCAN+rVV10 of a compound of Sb, Te, Hg or Tl can be too wide as well as too narrow.", "With spin–orbit coupling a gap in r²SCAN+rVV10 is usually too narrow, unless the bands are inverted, so it needn't be nearer the real one than the gap without."], "caution": "Some of these results are doubtful; see the notes after them.", "structure": {"cell": {"a": 4.605, "c": 22.666}, "sites": [["Cd", "3a", 0, 0, 0], ["In", "3a", 0, 0, 0.4961], ["Sb", "3a", 0, 0, 0.123], ["Te", "3a", 0, 0, 0.6217]], "relaxed_in": "r²SCAN+rVV10", "starting_structure": "a calculated one, made by putting other elements into a structure from the Materials Project or the Crystallography Open Database and relaxing it with the learned potential PET-OMat"}, "values": {"electronic_permittivity": 10.1, "refractive_index": 3.17, "principal_refractive_indices": [3.095, 3.209, 3.209], "birefringence": 0.114, "reflectance_below_the_gap": 0.271, "electronic_polarisability_Å3_per_formula_unit": 24.9, "electronic_permittivity_tensor": [[10.3, 0, 0], [0, 10.3, 0], [0, 0, 9.58]], "born_charges_e": [{"site": "Cd", "mean": 2.14, "tensor": [[2.06, 0, 0], [0, 2.06, 0], [0, 0, 2.29]]}, {"site": "In", "mean": 2.43, "tensor": [[2.42, 0, 0], [0, 2.42, 0], [0, 0, 2.45]]}, {"site": "Sb", "mean": -2.08, "tensor": [[-2.25, 0, 0], [0, -2.25, 0], [0, 0, -1.75]]}, {"site": "Te", "mean": -2.48, "tensor": [[-2.23, 0, 0], [0, -2.23, 0], [0, 0, -2.99]]}]}, "ground_state": {"method": "r²SCAN+rVV10", "program": "dft", "energy_above_hull_meV_per_atom": 17, "magnetic_order": "none"}, "notes_on_the_results": {"notes": ["Where the gap without exact exchange is narrow or closed, as it is here, HSE06's electronic permittivity can be far off.", "Spin–orbit coupling may invert the bands, and these values, which leave it out, could then be far off."]}, "run_times": {"this_property": ["HSE06 single point (4 atoms, 64 k-points): 12 s on 16 vCPUs (AMD EPYC).", "HSE06 DFPT permittivity and Born charges with their ground state (4 atoms, 64 k-points): 3.9 min on 16 vCPUs (AMD EPYC).", "HSE06 DFPT permittivity and Born charges with their ground state (4 atoms, 256 k-points, 2,048-point non-uniform k-mesh for the field's response in a reduced basis, 3×3×3 k-mesh for the exact exchange in that response): 13 min on 32 vCPUs (Intel Xeon).", "Together these used 8.3 vCPU-hours."]}}